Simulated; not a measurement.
{"pair": "Cl–I", "atomic_numbers": [17, 53], "series": ["Short-range repulsion between Cl and another atom", "Short-range repulsion between I and another atom"], "about": "The energy of two neutral atoms as they're pushed together, over that of the separate atoms in the same method. It sets how an ion scatters and slows in plasma etching, sputtering and implantation. Each value is that of the lowest electronic state found with the nuclei at rest. A real collision can be too fast to stay in that state, and can eject electrons, and in a solid the neighbours change the last few eV.", "method": "All-electron calculations in PySCF, spin-unrestricted, with scalar relativity (spin-free X2C), Gaussian nuclei, density fitting and no spin–orbit coupling. The basis is Dyall's uncontracted all-electron triple-zeta one, to which we added even-tempered diffuse functions, and d and f functions in its gaps. It has no counterpoise correction. Of the functionals, r²SCAN is the main one, and only ωB97M-V has a term for dispersion.", "search": "At each distance r²SCAN searched the spins and the numbers of filled σ, π, δ and φ orbitals, in the like double-zeta basis, with real orbitals and the symmetry C2v. It moved one electron at a time, tried the neighbouring distances' configurations and orbitals, and tried opposite spins on the two atoms. The other methods ranked up to twelve of its configurations within 2 eV of its lowest, in that basis. Its own lowest few and each of theirs were then run in the triple-zeta basis, where each method gives its lowest. They all start from r²SCAN's orbitals, so they can miss a state that it puts higher or lacks, as where Hartree–Fock would part the two spins further, or slide into another of the same symmetry. No solution's stability was tested, so one may be a saddle point, and too high. For each free atom, up to eight within 2 eV were run in every method. A d-block atom was also run from every high-spin filling of its s and d orbitals, and of their hybrids. Under about 100 eV, Hartree–Fock then made a like search of its own for the pair, and gives the lower of its two results. MP2 and CCSD(T) weren't run on that search's states.", "correlated_methods": "CCSD(T) is unrestricted MP2 in the triple-zeta basis, plus the difference between CCSD(T) and MP2 in the double-zeta one, without its highest empty orbitals. For the pair it's the lowest over the configurations that are lowest in r²SCAN, ωB97M-V or MP2. A run with an amplitude over 0.6 has broken down, and isn't counted, for the pair or for an atom. CCSD(T) also needs the same Hartree–Fock determinant in both bases. So under 100 eV it isn't given where a jump in the difference between their MP2 correlation energies suggests otherwise, as at about 0.2% of points. MP2 and CCSD(T) correlate the outer 24 of the 70 electrons, and are given only at distances where a gap still lies between those and the rest. In MP2 tests of four heavy pairs that freeze shallow shells, that raised the repulsion by up to 4% at 20 to 110 eV, and by up to 16% at a few eV.", "formulas": "ZBL, Kr–C and Molière aren't calculations of this pair. They're the general screened Coulomb formulas that simulators of sputtering and implantation use, with the last two on Firsov's screening length, as in SDTrimSP's manual (Mutzke et al., report IPP 2019-02).", "numerical_checks": "A sample of 89 pairs was searched again, about twice as widely. Atoms with open d shells are the hardest to search, and there is one such atom in 39 of those pairs, and two in 14. Of the sample's 1845 distances, the second search was over 0.05 eV lower at 5 (at worst by 0.08 eV, for Mg–La at 2.2 Å, or 4% of its energy of 2.11 eV), and the first at 4 (at worst by 0.12 eV, for Br–Zr at 2 Å, or 7.1% of its energy of -1.67 eV). At 24 test geometries of 12 pairs, a much finer grid, exact integrals on the same density, and dropping fewer nearly dependent functions each moved r²SCAN's repulsion by at most 0.004 eV, and at most 0.7%.", "lab_check": "This sort of pair hasn't been checked against measurements, which we have only for pairs of noble gases. Pairs of noble gases missed our check against 26 curves of 14 pairs, which were fitted to the scattering of fast beams between 1954 and 1974, and mostly come from one review (Leonas, Sov. Phys. Usp. 15, 266 (1973)). At the middles of those curves, from 0.4 to 78 eV, r²SCAN's closest approach is off by a mean 5.4% (the mark was 5%, the signed mean is +3.7% and the worst 13%), CCSD(T)'s by 5.4% and the ZBL formula's by 9.7%. In its changes between pairs, of a mean 0.61 Å, r²SCAN is off by 21% (the mark was a third), with the right sign in 219 of the 222 over 0.1 Å.", "free_atoms_in_r²SCAN": {"Cl": {"spin": 1, "highest_filled_level_eV": -8.44}, "I": {"spin": 1, "highest_filled_level_eV": -7.0}}, "energies_eV": [{"distance_Å": 0.25, "r²SCAN": 9367.7, "LDA": 9343.9, "PBE0": 9363.5, "ωB97M-V": 9368.9, "Hartree–Fock": 9384.7, "ZBL": 9428.1, "Kr–C": 9167.7, "Molière": 9185.3}, {"distance_Å": 0.3, "r²SCAN": 6236.8, "LDA": 6216.7, "PBE0": 6233.8, "ωB97M-V": 6238.6, "Hartree–Fock": 6252.7, "ZBL": 6114.0, "Kr–C": 5976.5, "Molière": 6204.4}, {"distance_Å": 0.35, "r²SCAN": 4213.9, "LDA": 4197.4, "PBE0": 4211.4, "ωB97M-V": 4215.4, "Hartree–Fock": 4227.3, "ZBL": 4138.4, "Kr–C": 4057.6, "Molière": 4385.6}, {"distance_Å": 0.4, "r²SCAN": 2958.8, "LDA": 2944.5, "PBE0": 2957.1, "ωB97M-V": 2960.5, "Hartree–Fock": 2972.3, "MP2": 2966.4, "CCSD(T)": 2967.4, "ZBL": 2896.6, "Kr–C": 2841.6, "Molière": 3200.5}, {"distance_Å": 0.45, "r²SCAN": 2152.9, "LDA": 2140.1, "PBE0": 2151.7, "ωB97M-V": 2154.7, "Hartree–Fock": 2166.6, "MP2": 2160.5, "CCSD(T)": 2161.5, "ZBL": 2082.7, "Kr–C": 2040.3, "Molière": 2390.0}, {"distance_Å": 0.5, "r²SCAN": 1617.0, "LDA": 1605.4, "PBE0": 1616.1, "ωB97M-V": 1618.8, "Hartree–Fock": 1630.6, "MP2": 1624.5, "CCSD(T)": 1625.5, "ZBL": 1530.9, "Kr–C": 1495.4, "Molière": 1815.3}, {"distance_Å": 0.6, "r²SCAN": 959.1, "LDA": 950.1, "PBE0": 958.2, "ωB97M-V": 960.4, "Hartree–Fock": 968.7, "MP2": 964.3, "CCSD(T)": 965.0, "ZBL": 871.1, "Kr–C": 844.5, "Molière": 1085.5}, {"distance_Å": 0.7, "r²SCAN": 575.8, "LDA": 569.2, "PBE0": 575.3, "ωB97M-V": 577.0, "Hartree–Fock": 583.1, "MP2": 579.1, "CCSD(T)": 579.7, "ZBL": 522.3, "Kr–C": 502.4, "Molière": 670.8}, {"distance_Å": 0.8, "r²SCAN": 363.9, "LDA": 358.9, "PBE0": 363.6, "ωB97M-V": 365.0, "Hartree–Fock": 369.7, "MP2": 365.8, "CCSD(T)": 366.6, "ZBL": 325.5, "Kr–C": 310.7, "Molière": 423.9}, {"distance_Å": 0.9, "r²SCAN": 242.3, "LDA": 238.2, "PBE0": 241.9, "ωB97M-V": 242.9, "Hartree–Fock": 247.1, "MP2": 242.6, "CCSD(T)": 243.3, "ZBL": 209.0, "Kr–C": 197.9, "Molière": 272.3}, {"distance_Å": 1.0, "r²SCAN": 164.1, "LDA": 160.5, "PBE0": 163.7, "ωB97M-V": 164.5, "Hartree–Fock": 168.4, "MP2": 164.1, "CCSD(T)": 164.9, "ZBL": 137.6, "Kr–C": 128.9, "Molière": 177.1}, {"distance_Å": 1.1, "r²SCAN": 111.9, "LDA": 108.7, "PBE0": 111.5, "ωB97M-V": 112.2, "Hartree–Fock": 115.8, "MP2": 111.8, "CCSD(T)": 112.6, "ZBL": 92.46, "Kr–C": 85.39, "Molière": 116.4}, {"distance_Å": 1.2, "r²SCAN": 75.37, "LDA": 72.64, "PBE0": 75.05, "ωB97M-V": 75.67, "Hartree–Fock": 78.92, "MP2": 75.21, "CCSD(T)": 75.96, "ZBL": 63.3, "Kr–C": 57.32, "Molière": 77.14}, {"distance_Å": 1.3, "r²SCAN": 49.65, "LDA": 47.32, "PBE0": 49.37, "ωB97M-V": 49.9, "Hartree–Fock": 52.75, "MP2": 49.45, "CCSD(T)": 50.13, "ZBL": 44.07, "Kr–C": 38.89, "Molière": 51.48}, {"distance_Å": 1.4, "r²SCAN": 31.8, "LDA": 29.82, "PBE0": 31.58, "ωB97M-V": 32.01, "Hartree–Fock": 34.49, "MP2": 31.6, "CCSD(T)": 32.2, "ZBL": 31.15, "Kr–C": 26.6, "Molière": 34.56}, {"distance_Å": 1.5, "r²SCAN": 19.65, "LDA": 17.96, "PBE0": 19.47, "ωB97M-V": 19.81, "Hartree–Fock": 21.99, "MP2": 19.46, "CCSD(T)": 19.98, "ZBL": 22.33, "Kr–C": 18.32, "Molière": 23.32}, {"distance_Å": 1.6, "r²SCAN": 11.49, "LDA": 10.02, "PBE0": 11.34, "ωB97M-V": 11.62, "Hartree–Fock": 13.57, "MP2": 11.31, "CCSD(T)": 11.78, "ZBL": 16.22, "Kr–C": 12.68, "Molière": 15.8}, {"distance_Å": 1.8, "r²SCAN": 2.556, "LDA": 1.382, "PBE0": 2.458, "ωB97M-V": 2.627, "Hartree–Fock": 4.3, "MP2": 2.418, "CCSD(T)": 2.785, "ZBL": 8.852, "Kr–C": 6.163, "Molière": 7.343}, {"distance_Å": 2.0, "r²SCAN": -1.078, "LDA": -2.089, "PBE0": -1.138, "ωB97M-V": -1.039, "Hartree–Fock": 0.51, "MP2": -1.172, "CCSD(T)": -0.886, "ZBL": 5.025, "Kr–C": 3.037, "Molière": 3.454}, {"distance_Å": 2.2, "r²SCAN": -2.281, "LDA": -3.199, "PBE0": -2.301, "ωB97M-V": -2.238, "Hartree–Fock": -0.725, "MP2": -2.319, "CCSD(T)": -2.108, "ZBL": 2.944, "Kr–C": 1.512, "Molière": 1.641}], "closest_approach": {"about": "The turning point of a head-on collision with that energy in the centre-of-mass frame, by interpolating each method's energies.", "values": [{"energy_eV": 1, "distance_Å": {"r²SCAN": 1.863, "LDA": 1.815, "PBE0": 1.859, "ωB97M-V": 1.866, "Hartree–Fock": 1.958, "MP2": 1.858, "CCSD(T)": 1.873, "ZBL": 2.633, "Kr–C": 2.32, "Molière": 2.334}, "formulas'_errors_in_%_of_r²SCAN's_distance": {"ZBL": 41.3, "Kr–C": 24.5, "Molière": 25.3}, "of_the_methods_but_Hartree–Fock": {"spread_in_%_of_r²SCAN's_distance": 3.1, "against_ZBL": "all stop the atoms closer together"}}, {"energy_eV": 3, "distance_Å": {"r²SCAN": 1.784, "LDA": 1.746, "PBE0": 1.781, "ωB97M-V": 1.787, "Hartree–Fock": 1.849, "MP2": 1.779, "CCSD(T)": 1.792, "ZBL": 2.193, "Kr–C": 2.003, "Molière": 2.038}, "formulas'_errors_in_%_of_r²SCAN's_distance": {"ZBL": 22.9, "Kr–C": 12.3, "Molière": 14.2}, "of_the_methods_but_Hartree–Fock": {"spread_in_%_of_r²SCAN's_distance": 2.6, "against_ZBL": "all stop the atoms closer together"}}, {"energy_eV": 10, "distance_Å": {"r²SCAN": 1.623, "LDA": 1.6, "PBE0": 1.621, "ωB97M-V": 1.625, "Hartree–Fock": 1.658, "MP2": 1.621, "CCSD(T)": 1.628, "ZBL": 1.759, "Kr–C": 1.665, "Molière": 1.719}, "formulas'_errors_in_%_of_r²SCAN's_distance": {"ZBL": 8.3, "Kr–C": 2.6, "Molière": 5.9}, "of_the_methods_but_Hartree–Fock": {"spread_in_%_of_r²SCAN's_distance": 1.7, "against_ZBL": "all stop the atoms closer together"}}, {"energy_eV": 30, "distance_Å": {"r²SCAN": 1.413, "LDA": 1.399, "PBE0": 1.411, "ωB97M-V": 1.414, "Hartree–Fock": 1.432, "MP2": 1.411, "CCSD(T)": 1.415, "ZBL": 1.411, "Kr–C": 1.368, "Molière": 1.436}, "formulas'_errors_in_%_of_r²SCAN's_distance": {"ZBL": -0.1, "Kr–C": -3.2, "Molière": 1.6}, "of_the_methods_but_Hartree–Fock": {"spread_in_%_of_r²SCAN's_distance": 1.2, "against_ZBL": "they disagree on the sign"}}, {"energy_eV": 100, "distance_Å": {"r²SCAN": 1.129, "LDA": 1.121, "PBE0": 1.128, "ωB97M-V": 1.13, "Hartree–Fock": 1.139, "MP2": 1.129, "CCSD(T)": 1.131, "ZBL": 1.08, "Kr–C": 1.061, "Molière": 1.137}, "formulas'_errors_in_%_of_r²SCAN's_distance": {"ZBL": -4.3, "Kr–C": -6.0, "Molière": 0.7}, "of_the_methods_but_Hartree–Fock": {"spread_in_%_of_r²SCAN's_distance": 0.8, "against_ZBL": "all stop the atoms farther apart"}}, {"energy_eV": 300, "distance_Å": {"r²SCAN": 0.846, "LDA": 0.843, "PBE0": 0.846, "ωB97M-V": 0.847, "Hartree–Fock": 0.851, "MP2": 0.847, "CCSD(T)": 0.848, "ZBL": 0.818, "Kr–C": 0.808, "Molière": 0.878}, "formulas'_errors_in_%_of_r²SCAN's_distance": {"ZBL": -3.4, "Kr–C": -4.6, "Molière": 3.7}, "of_the_methods_but_Hartree–Fock": {"spread_in_%_of_r²SCAN's_distance": 0.6, "against_ZBL": "all stop the atoms farther apart"}}, {"energy_eV": 1000, "distance_Å": {"r²SCAN": 0.592, "LDA": 0.59, "PBE0": 0.592, "ωB97M-V": 0.592, "Hartree–Fock": 0.594, "MP2": 0.593, "CCSD(T)": 0.593, "ZBL": 0.575, "Kr–C": 0.569, "Molière": 0.617}, "formulas'_errors_in_%_of_r²SCAN's_distance": {"ZBL": -2.9, "Kr–C": -3.8, "Molière": 4.2}, "of_the_methods_but_Hartree–Fock": {"spread_in_%_of_r²SCAN's_distance": 0.5, "against_ZBL": "all stop the atoms farther apart"}}, {"energy_eV": 3000, "distance_Å": {"r²SCAN": 0.3979, "LDA": 0.3972, "PBE0": 0.3979, "ωB97M-V": 0.398, "Hartree–Fock": 0.3986, "ZBL": 0.3949, "Kr–C": 0.3921, "Molière": 0.4108}, "formulas'_errors_in_%_of_r²SCAN's_distance": {"ZBL": -0.8, "Kr–C": -1.5, "Molière": 3.2}, "of_the_methods_but_Hartree–Fock": {"spread_in_%_of_r²SCAN's_distance": 0.2, "against_ZBL": "all stop the atoms farther apart"}}]}, "momentum_transfer_cross_section": {"about": "The classical scattering integral of 1 − cos θ over the impact area, at that energy in the centre-of-mass frame, by our own quadrature. A calculated curve counts only where it's positive, so the pair's attraction is left out. The nuclear stopping is the energy that the moving atom loses to one at rest, integrated over the impact area, and so is that area times half its loss in a head-on collision. It's for the elements' mean masses, and leaves out electronic stopping.", "values": [{"energy_eV": 100, "area_Å²": {"r²SCAN": 4.7, "LDA": 4.63, "PBE0": 4.69, "ωB97M-V": 4.71, "Hartree–Fock": 4.78, "MP2": 4.69, "CCSD(T)": 4.71, "ZBL": 4.31, "Kr–C": 4.15, "Molière": 4.69}, "formulas'_errors_in_%_of_r²SCAN's_area": {"ZBL": -8.2, "Kr–C": -11.7, "Molière": -0.2}, "nuclear_stopping": {"Cl on I": {"energy_in_the_laboratory_eV": 128, "eV_Å²": {"r²SCAN": 205.0, "ZBL": 188.0}}, "I on Cl": {"energy_in_the_laboratory_eV": 458, "eV_Å²": {"r²SCAN": 735.0, "ZBL": 674.0}}}}, {"energy_eV": 300, "area_Å²": {"r²SCAN": 2.81, "LDA": 2.78, "PBE0": 2.8, "ωB97M-V": 2.81, "Hartree–Fock": 2.84, "MP2": 2.81, "CCSD(T)": 2.81, "ZBL": 2.55, "Kr–C": 2.48, "Molière": 2.9}, "formulas'_errors_in_%_of_r²SCAN's_area": {"ZBL": -9.2, "Kr–C": -11.6, "Molière": 3.5}, "nuclear_stopping": {"Cl on I": {"energy_in_the_laboratory_eV": 384, "eV_Å²": {"r²SCAN": 368.0, "ZBL": 334.0}}, "I on Cl": {"energy_in_the_laboratory_eV": 1374, "eV_Å²": {"r²SCAN": 1320.0, "ZBL": 1190.0}}}}, {"energy_eV": 1000, "area_Å²": {"r²SCAN": 1.4, "LDA": 1.39, "PBE0": 1.4, "ωB97M-V": 1.4, "Hartree–Fock": 1.41, "MP2": 1.4, "CCSD(T)": 1.41, "ZBL": 1.31, "Kr–C": 1.29, "Molière": 1.52}, "formulas'_errors_in_%_of_r²SCAN's_area": {"ZBL": -6.4, "Kr–C": -8.2, "Molière": 8.8}, "nuclear_stopping": {"Cl on I": {"energy_in_the_laboratory_eV": 1279, "eV_Å²": {"r²SCAN": 611.0, "ZBL": 572.0}}, "I on Cl": {"energy_in_the_laboratory_eV": 4580, "eV_Å²": {"r²SCAN": 2190.0, "ZBL": 2050.0}}}}, {"energy_eV": 3000, "area_Å²": {"r²SCAN": 0.672, "LDA": 0.669, "PBE0": 0.672, "ωB97M-V": 0.673, "Hartree–Fock": 0.676, "ZBL": 0.649, "Kr–C": 0.64, "Molière": 0.73}, "formulas'_errors_in_%_of_r²SCAN's_area": {"ZBL": -3.4, "Kr–C": -4.8, "Molière": 8.6}, "nuclear_stopping": {"Cl on I": {"energy_in_the_laboratory_eV": 3838, "eV_Å²": {"r²SCAN": 881.0, "ZBL": 850.0}}, "I on Cl": {"energy_in_the_laboratory_eV": 13739, "eV_Å²": {"r²SCAN": 3150.0, "ZBL": 3040.0}}}}]}, "electronic_states": {"about": "In r²SCAN. The screening is the energy as a share of the bare nuclei's repulsion. The spin is the excess of electrons with one spin over those with the other, or 2S. Where S² is well over S(S + 1), the determinant mixes several spin states, and its spin needn't be the true ground state's. Other methods' spins are given where their lowest configuration's differs. A dipole is positive if the second atom's end is. The next configuration's energy is over the lowest's, and is given only where one that was run lies within 1 eV. It has to differ in its numbers of σ, π, δ or φ electrons, or of doubly filled orbitals.", "values": [{"distance_Å": 0.25, "screening": 0.181, "electrons": "28 σ, 28 π, 12 δ, 2 φ", "spin": 2, "S²": 2.01, "highest_filled_level_eV": -1.48, "dipole_D": 4.02, "next_configuration_eV": 0.94, "starts_tried": 26}, {"distance_Å": 0.3, "screening": 0.144, "electrons": "28 σ, 30 π, 12 δ", "spin": 2, "S²": 2.36, "highest_filled_level_eV": -3.49, "dipole_D": -0.56, "spin_in_other_methods": {"Hartree–Fock": 4}, "next_configuration_eV": 0.61, "starts_tried": 20}, {"distance_Å": 0.35, "screening": 0.114, "electrons": "28 σ, 30 π, 12 δ", "spin": 2, "S²": 2.01, "highest_filled_level_eV": -2.76, "dipole_D": -3.62, "next_configuration_eV": 0.2, "starts_tried": 17}, {"distance_Å": 0.4, "screening": 0.0912, "electrons": "28 σ, 30 π, 12 δ", "spin": 2, "S²": 2.01, "highest_filled_level_eV": -3.0, "dipole_D": -3.73, "starts_tried": 13}, {"distance_Å": 0.45, "screening": 0.0747, "electrons": "28 σ, 30 π, 12 δ", "spin": 2, "S²": 2.01, "highest_filled_level_eV": -3.09, "dipole_D": -3.67, "starts_tried": 21}, {"distance_Å": 0.5, "screening": 0.0623, "electrons": "28 σ, 30 π, 12 δ", "spin": 2, "S²": 2.02, "highest_filled_level_eV": -3.11, "dipole_D": -3.26, "next_configuration_eV": 0.72, "starts_tried": 20}, {"distance_Å": 0.6, "screening": 0.0444, "electrons": "30 σ, 30 π, 10 δ", "spin": 4, "S²": 6.01, "highest_filled_level_eV": -3.84, "dipole_D": -1.72, "spin_in_other_methods": {"LDA": 2}, "next_configuration_eV": 0.2, "starts_tried": 19}, {"distance_Å": 0.7, "screening": 0.0311, "electrons": "30 σ, 30 π, 10 δ", "spin": 4, "S²": 6.01, "highest_filled_level_eV": -3.92, "dipole_D": 0.34, "starts_tried": 20}, {"distance_Å": 0.8, "screening": 0.0224, "electrons": "30 σ, 30 π, 10 δ", "spin": 4, "S²": 6.01, "highest_filled_level_eV": -3.77, "dipole_D": 1.3, "starts_tried": 18}, {"distance_Å": 0.9, "screening": 0.0168, "electrons": "30 σ, 31 π, 9 δ", "spin": 2, "S²": 2.01, "highest_filled_level_eV": -3.58, "dipole_D": 0.1, "spin_in_other_methods": {"LDA": 0, "PBE0": 0, "ωB97M-V": 0, "Hartree–Fock": 0, "MP2": 0, "CCSD(T)": 0}, "next_configuration_eV": 0.15, "starts_tried": 17}, {"distance_Å": 1.0, "screening": 0.0126, "electrons": "30 σ, 32 π, 8 δ", "spin": 0, "S²": 0.0, "highest_filled_level_eV": -4.4, "dipole_D": -1.62, "starts_tried": 10}, {"distance_Å": 1.1, "screening": 0.00948, "electrons": "30 σ, 32 π, 8 δ", "spin": 0, "S²": 0.0, "highest_filled_level_eV": -4.48, "dipole_D": -2.05, "starts_tried": 9}, {"distance_Å": 1.2, "screening": 0.00697, "electrons": "30 σ, 32 π, 8 δ", "spin": 0, "S²": 0.0, "highest_filled_level_eV": -4.57, "dipole_D": -2.17, "starts_tried": 5}, {"distance_Å": 1.3, "screening": 0.00497, "electrons": "30 σ, 32 π, 8 δ", "spin": 0, "S²": 0.0, "highest_filled_level_eV": -4.7, "dipole_D": -2.03, "starts_tried": 5}, {"distance_Å": 1.4, "screening": 0.00343, "electrons": "30 σ, 32 π, 8 δ", "spin": 0, "S²": 0.0, "highest_filled_level_eV": -4.89, "dipole_D": -1.76, "starts_tried": 5}, {"distance_Å": 1.5, "screening": 0.00227, "electrons": "30 σ, 32 π, 8 δ", "spin": 0, "S²": 0.0, "highest_filled_level_eV": -5.11, "dipole_D": -1.43, "starts_tried": 5}, {"distance_Å": 1.6, "screening": 0.00142, "electrons": "30 σ, 32 π, 8 δ", "spin": 0, "S²": 0.0, "highest_filled_level_eV": -5.35, "dipole_D": -1.08, "starts_tried": 5}, {"distance_Å": 1.8, "screening": 0.000355, "electrons": "30 σ, 32 π, 8 δ", "spin": 0, "S²": 0.0, "highest_filled_level_eV": -5.85, "dipole_D": -0.4, "starts_tried": 5}, {"distance_Å": 2.0, "screening": -0.000166, "electrons": "30 σ, 32 π, 8 δ", "spin": 0, "S²": 0.0, "highest_filled_level_eV": -6.32, "dipole_D": 0.23, "starts_tried": 5}, {"distance_Å": 2.2, "screening": -0.000387, "electrons": "30 σ, 32 π, 8 δ", "spin": 0, "S²": 0.0, "highest_filled_level_eV": -6.72, "dipole_D": 0.77, "starts_tried": 7}]}, "convergence_with_the_basis": [{"distance_Å": 0.4, "r²SCAN_eV": {"double_zeta": 2992.1, "triple_zeta": 2958.8, "quadruple_zeta": 2952.8}, "triple_over_quadruple_in_%": 0.2}, {"distance_Å": 0.9, "r²SCAN_eV": {"double_zeta": 245.6, "triple_zeta": 242.3, "quadruple_zeta": 241.8}, "triple_over_quadruple_in_%": 0.2}, {"distance_Å": 1.4, "r²SCAN_eV": {"double_zeta": 32.28, "triple_zeta": 31.8, "quadruple_zeta": 31.69}, "triple_over_quadruple_in_%": 0.3}, {"distance_Å": 1.8, "r²SCAN_eV": {"double_zeta": 2.658, "triple_zeta": 2.556, "quadruple_zeta": 2.504}, "triple_over_quadruple_in_%": 2.1}], "against_VASP": {"about": "How close VASP's PAW files can come. These are other runs than those above: r²SCAN without spin and with Fermi smearing of 0.3 eV, for the pair and its atoms, so that both codes treat spin and occupations alike. The values are free energies. VASP had its PBE-made files, a cubic box of 11 Å and the stated cutoff. Its error is against PySCF with all electrons, and includes those of its frozen cores, its overlapping spheres, its cutoff and its box, and that of PySCF's basis. The box's reached 3.5% in tests with Cs, at 3 eV. VASP's error is given as a percentage only where the all-electron repulsion is over 3 eV. A null is a run that didn't converge or finish, as VASP's may not where its spheres overlap far.", "values": [{"distance_Å": 0.9, "all_electrons_eV": 242.4, "VASP_eV": {"Cl and I at 400 eV": 246.9, "Cl_h and I_sv_GW at 900 eV": 218.2}, "error_in_%": {"Cl and I at 400 eV": 1.9, "Cl_h and I_sv_GW at 900 eV": -10.0}}, {"distance_Å": 1.0, "all_electrons_eV": 164.6, "VASP_eV": {"Cl and I at 400 eV": 181.6, "Cl_h and I_sv_GW at 900 eV": 156.5}, "error_in_%": {"Cl and I at 400 eV": 10.3, "Cl_h and I_sv_GW at 900 eV": -4.9}}, {"distance_Å": 1.1, "all_electrons_eV": 112.4, "VASP_eV": {"Cl and I at 400 eV": 127.7, "Cl_h and I_sv_GW at 900 eV": 110.8}, "error_in_%": {"Cl and I at 400 eV": 13.6, "Cl_h and I_sv_GW at 900 eV": -1.4}}, {"distance_Å": 1.2, "all_electrons_eV": 75.9, "VASP_eV": {"Cl and I at 400 eV": 85.07, "Cl_h and I_sv_GW at 900 eV": 75.71}, "error_in_%": {"Cl and I at 400 eV": 12.1, "Cl_h and I_sv_GW at 900 eV": -0.3}}, {"distance_Å": 1.3, "all_electrons_eV": 50.18, "VASP_eV": {"Cl and I at 400 eV": 54.52, "Cl_h and I_sv_GW at 900 eV": 50.01}, "error_in_%": {"Cl and I at 400 eV": 8.6, "Cl_h and I_sv_GW at 900 eV": -0.3}}, {"distance_Å": 1.4, "all_electrons_eV": 32.34, "VASP_eV": {"Cl and I at 400 eV": 33.98, "Cl_h and I_sv_GW at 900 eV": 32.11}, "error_in_%": {"Cl and I at 400 eV": 5.1, "Cl_h and I_sv_GW at 900 eV": -0.7}}, {"distance_Å": 1.5, "all_electrons_eV": 20.18, "VASP_eV": {"Cl and I at 400 eV": 20.62, "Cl_h and I_sv_GW at 900 eV": 19.97}, "error_in_%": {"Cl and I at 400 eV": 2.2, "Cl_h and I_sv_GW at 900 eV": -1.0}}, {"distance_Å": 1.6, "all_electrons_eV": 12.02, "VASP_eV": {"Cl and I at 400 eV": 12.01, "Cl_h and I_sv_GW at 900 eV": 11.85}, "error_in_%": {"Cl and I at 400 eV": -0.1, "Cl_h and I_sv_GW at 900 eV": -1.4}}, {"distance_Å": 1.8, "all_electrons_eV": 3.09, "VASP_eV": {"Cl and I at 400 eV": 2.945, "Cl_h and I_sv_GW at 900 eV": 2.983}, "error_in_%": {"Cl and I at 400 eV": -4.7, "Cl_h and I_sv_GW at 900 eV": -3.5}}, {"distance_Å": 2.0, "all_electrons_eV": -0.545, "VASP_eV": {"Cl and I at 400 eV": -0.653, "Cl_h and I_sv_GW at 900 eV": -0.608}}, {"distance_Å": 2.2, "all_electrons_eV": -1.755, "VASP_eV": {"Cl and I at 400 eV": -1.813, "Cl_h and I_sv_GW at 900 eV": -1.792}}]}, "run_times": ["a free atom's levels in PySCF, in r²SCAN and then Hartree–Fock, to choose its frozen core, 2 runs (1 atoms): 2 to 10 s each on 16 vCPUs (AMD EPYC).", "all-electron runs of a free atom in PySCF: a search of its configurations in r²SCAN, and then LDA, PBE0, ωB97M-V, Hartree–Fock, MP2 and CCSD(T), 2 runs (1 atoms): 6 to 57 s each on 16 vCPUs (AMD EPYC).", "all-electron runs of the pair at each distance in PySCF: a search of its configurations in r²SCAN, and then LDA, PBE0, ωB97M-V, Hartree–Fock, MP2 and CCSD(T) (2 atoms): 1,305 s on 32 vCPUs (AMD EPYC).", "a search of the pair's configurations, in all-electron Hartree–Fock in PySCF (2 atoms): 483 s on 16 vCPUs (AMD EPYC).", "all-electron r²SCAN single points without spin in PySCF, of the pair and its atoms (2 atoms): 45 s on 16 vCPUs (AMD EPYC)."]}